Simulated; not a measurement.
{"formula": "C9H10EuN3O9", "space_group": "P-1", "property": "Bader charges", "method": {"name": "r²SCAN+rVV10, with Bader's analysis of the density", "program": "our DFT code", "known_error": "In our tests on over 100 crystals, our DFT code's and VASP's mean charges of an element differed by 0.01 e in the median, and by about 0.3 e at most, in perchlorates, where our DFT code's match a calculation with all the electrons."}, "notes": ["Sites are numbered by element in the order of the structure's list, and are given only where an element's atoms differ by 0.05 e or more.", "A Bader charge is not an oxidation state: in a salt it's usually smaller, and in an alloy it also counts how the atoms share the space.", "Our own script averages the atoms' charges, and gives any maximum of the density on a bond between two like atoms of a non-metal or metalloid to those atoms.", "The remaining notes are on the crystal's structure and ground state.", "r²SCAN puts Eu's filled 4f levels too high, which narrows the gap of a compound of divalent Eu or closes it, and its volume can be 5% too small. It also binds trivalent Eu too weakly, by about 0.6 eV for each Eu atom beyond its usual error, in our test against measurement.", "Beside the open 4f shell of trivalent Ce, Eu or Yb, the gap in r²SCAN+rVV10 usually opens at the 4f levels, and was 4 to 8 times too narrow in our tests on five oxides.", "r²SCAN+rVV10 can choose the wrong magnetic order, or give one to a crystal that really has none."], "caution": "The crystal's structure or ground state is in some doubt; see the notes after the results.", "structure": {"cell": {"a": 7.995, "b": 9.111, "c": 10.081, "alpha": 66.05, "beta": 73.41, "gamma": 81.64}, "sites": [["Eu", "2i", 0.1199, 0.4428, 0.2049], ["C", "2i", 0.0263, 0.5887, 0.4562], ["C", "2i", 0.0659, 0.7833, 0.8888], ["C", "2i", 0.1822, 0.9175, 0.8449], ["C", "2i", 0.223, 0.9513, 0.9575], ["C", "2i", 0.2509, 1.0043, 0.6937], ["C", "2i", 0.3312, 0.0735, 0.9225], ["C", "2i", 0.3663, 0.1236, 0.6577], ["C", "2i", 0.4054, 0.1572, 0.7697], ["C", "2i", 0.4776, 0.4652, 0.9491], ["O", "2i", -0.0115, 0.786, 0.794], ["O", "2i", 0.013, 0.3222, 0.4705], ["O", "2i", 0.0493, 0.671, 0.0155], ["O", "2i", 0.1041, 0.6299, 0.3211], ["O", "2i", 0.1812, 0.9573, 0.367], ["O", "2i", 0.1958, 0.5094, 0.7264], ["O", "2i", 0.321, 0.4359, 0.9728], ["O", "2i", 0.3394, 0.2293, 0.2857], ["O", "2i", 0.3983, 0.5568, 0.1506], ["N", "2i", 0.4478, 0.6864, 0.4555], ["N", "2i", 0.4603, 0.2239, 0.5215], ["N", "2i", 0.4791, 0.7239, 0.3079], ["H", "2i", 0.0944, 0.0296, 0.319], ["H", "2i", 0.1218, 0.8574, 0.4314], ["H", "2i", 0.1648, 0.8794, 0.0741], ["H", "2i", 0.2197, 0.9778, 0.608], ["H", "2i", 0.2516, 0.4694, 0.8099], ["H", "2i", 0.2812, 0.5696, 0.6348], ["H", "2i", 0.3007, 0.1185, 0.3268], ["H", "2i", 0.3578, 0.1021, 1.0087], ["H", "2i", 0.3973, 0.2348, 0.3578], ["H", "2i", 0.421, 0.6637, 0.267]], "relaxed_in": "r²SCAN+rVV10", "starting_structure": "a measured one from the Crystallography Open Database"}, "values": {"mean_charges_e": {"Eu": 2.24, "C": 0.68, "O": -1.27, "N": -0.53, "H": 0.47}, "charges_of_unlike_sites_e": {"C1": 1.75, "C2": 1.71, "C3": -0.01, "C4": -0.02, "C5": 0.0, "C6": 0.02, "C7": 0.44, "C8": 0.44, "C9": 1.76, "N1": -0.1, "N2": -0.65, "N3": -0.84, "H1": 0.62, "H2": 0.62, "H3": 0.11, "H4": 0.12, "H5": 0.64, "H6": 0.63, "H7": 0.64, "H8": 0.1, "H9": 0.63, "H10": 0.55}, "mean_basin_volumes_Å3": {"Eu": 14.5, "C": 8.9, "O": 16.8, "N": 13.5, "H": 3.3}}, "ground_state": {"method": "r²SCAN+rVV10", "program": "our DFT code", "energy_above_hull_meV_per_atom": 159, "magnetic_order": "ferromagnetic", "kind_of_order_is_decided_in_this_method": false}, "notes_on_the_results": {"notes": ["The remaining notes are on the crystal's structure and ground state.", "Its Eu has a moment of about 6 μB, which marks it as trivalent, or nearly so. The real trivalent ion has no moment in its ground state, since its orbital moment, which is left out here, cancels its spin. r²SCAN+rVV10 also puts its one empty majority-spin 4f level at or just above the Fermi level, which closes any real gap or makes it far too narrow.", "The magnetic order is undecided, since the lowest states are too close to rank with confidence."]}, "run_times": {"this_property": ["Our DFT code, r²SCAN+rVV10 single point with Bader charges (64 atoms, 60 k-points, spin-polarised): 3.9 min on 16 vCPUs (AMD EPYC)."]}}